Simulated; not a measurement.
{"formula": "Ca2Cu7Zn3", "space_group": "P2/m", "property": "orbital make-up of the electronic states", "method": {"name": "r²SCAN, with Löwdin's projections of the states", "program": "our DFT code", "known_error": "In our tests on 61 crystals, our DFT code and VASP agreed within 0.05 eV on a centre and 1 point on a share nine times in ten, but another choice of orbitals often changes a share by 10 to 60% of itself, and typically moves a centre by 0.1 eV, or by 0.3 for an early metal's d and 0.7 for a metal's p."}, "notes": ["Our DFT code projects the states on free atoms' orbitals, made orthogonal by Löwdin's method, and our own script averages over energy, so counts and shares are approximate.", "A shell's centre is the mean energy of the middle 80% of its filled states, over all its element's atoms, and its marks are the means around their 10% and 90% points. Its count includes its share of the bonds, so a formally empty shell has one too.", "In our tests against measurement (in arXiv:1505.05245 and arXiv:2007.11150), r²SCAN put the d states of Zn and Cd 1.6 to 3.2 eV too high.", "Energies are from the Fermi level, and states are counted down to −12 eV, or −17 for Zn 3d. A shell may have gaps between its marks, so its centre is a mean and needn't be a level. Weight in a distant band can pull a mark far out, and the centre too.", "Densities of states are of both spins, and are converged to about 5%, except beside narrow peaks and in dips. Those at the Fermi level are averaged over about 0.1 eV, so beside a steep edge they take in its tail.", "The empty d shell of Ca is projected on for the shares, and not for the counts.", "The d shell of Ca is wide enough to take in part of the neighbours' states, so its weight at the Fermi level can be too high."], "caution": "Some of these results are doubtful; see the notes after them.", "values": {"filled_shells": {"Cu 3d": {"electrons_per_atom": 9.8, "centre_eV": -3.17, "lower_mark_eV": -4.2, "upper_mark_eV": -2.3}, "Zn 3d": {"electrons_per_atom": 10.0, "centre_eV": -7.59, "lower_mark_eV": -7.9, "upper_mark_eV": -7.2}}, "states_at_the_fermi_level_per_eV_per_atom": 0.44, "mean_states_per_eV_per_atom_in_ranges_from_the_fermi_level": {"−1.5 to 0 eV": 0.34, "−0.3 to 0 eV": 0.4, "0 to 0.3 eV": 0.44, "0 to 1.5 eV": 0.4}, "shares_at_the_fermi_level_percent": {"Ca 3d": 22, "Cu 3d": 13, "Zn 3d": 1, "the rest": 64}, "states_at_the_fermi_level_per_eV_per_atom_of_its_element": {"Ca 3d": 0.59, "Cu 3d": 0.1, "Zn 3d": 0.01}}, "structure": {"cell": {"a": 5.107, "b": 4.064, "c": 8.893, "beta": 90.55}, "sites": [["Ca", "2m", 0.2502, 0, 0.247], ["Cu", "1b", 0, 0.5, 0], ["Cu", "1e", 0.5, 0.5, 0], ["Cu", "1f", 0, 0.5, 0.5], ["Cu", "2m", 0.2448, 0, 0.5816], ["Cu", "2m", 0.2513, 0, 0.9192], ["Zn", "1h", 0.5, 0.5, 0.5], ["Zn", "2n", 0.2429, 0.5, 0.753]], "relaxed_in": "r²SCAN", "starting_structure": "a guess, made by putting other elements into another crystal's structure, and relaxing or resizing it with learned potentials"}, "ground_state": {"method": "r²SCAN", "program": "our DFT code", "energy_above_hull_meV_per_atom": 0, "magnetic_order": "none"}, "notes_on_the_results": {"notes": ["Within 1.5 eV of the Fermi level the density of states, per eV and atom and averaged over about 0.1 eV, is highest (0.46) at +0.35 eV. Within 1.5 eV of the Fermi level it is lowest (0.29) at −0.90 eV.", "The rest of the states lies in shells that aren't named, such as most elements' outer s, or in no orbital, as between the atoms. At the Fermi level it is so large that the named shells are a poor description. Most metals' empty p shells aren't projected on, so their neighbours' counts and shares take in part of that weight."]}, "run_times": {"this_property": ["Our DFT code, r²SCAN single point with density of states, 2 runs (12 atoms, 252 k-points, 1,664-point k-mesh for the density of states): 54 to 55 s each on 16 vCPUs (AMD EPYC).", "Of these, the runs added for the analysis of the shells (methods run: r²SCAN) used 15 vCPU-minutes.", "Of these, the runs added for the analysis of the Fermi level (methods run: r²SCAN) used 14 vCPU-minutes.", "A calculation may also rest on runs that weren't added for it."]}}